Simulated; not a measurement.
{"formula": "ZnP2O6", "space_group": "Cc", "property": "band gap under pressure", "method": {"name": "r²SCAN, from cells of slightly less and more volume with the shape and atoms relaxed, at 0 K", "program": "dft", "known_error": "In our tests of r²SCAN on nine mostly stiff crystals without moments, the gap's dE/d ln V was on average 1.0 eV from the measured one and its dE/dP 7 meV per GPa, though a soft crystal's error per GPa can be many times that."}, "notes": ["The remaining notes are on the crystal's structure and ground state.", "A real form can lie above another if it is made at high pressure or temperature. DFT can also misrank two forms, as r²SCAN puts rutile above anatase, and hcp Co above bcc.", "The gap in r²SCAN is typically 20 to 30% too narrow, by our tests."], "caution": "The crystal's structure or ground state is in some doubt; see the notes after the results.", "structure": {"cell": {"a": 7.658, "b": 7.628, "c": 16.346, "beta": 92.07}, "sites": [["Zn", "4a", 0, 0.0993, 0], ["Zn", "4a", 0.0896, 0.1937, 0.2155], ["P", "4a", 0.176, 0.2105, 0.7435], ["P", "4a", 0.1893, 0.4806, 0.3554], ["P", "4a", 0.4108, 0.0176, 0.9727], ["P", "4a", 0.4153, 0.2705, 0.108], ["O", "4a", 0.0016, 0.4328, 0.3895], ["O", "4a", 0.0361, 0.3027, 0.6817], ["O", "4a", 0.1177, 0.0316, 0.7657], ["O", "4a", 0.1542, 0.3242, 0.8235], ["O", "4a", 0.2195, 0.3607, 0.2857], ["O", "4a", 0.2204, 0.0371, 0.9563], ["O", "4a", 0.2331, 0.2084, 0.1201], ["O", "4a", 0.3212, 0.4926, 0.4238], ["O", "4a", 0.3515, 0.2314, 0.7088], ["O", "4a", 0.4501, 0.4618, 0.0974], ["O", "4a", 0.478, 0.1515, 0.506], ["O", "4a", 0.4881, 0.1711, 0.0307]], "relaxed_in": "r²SCAN", "starting_structure": "a measured one from the Crystallography Open Database"}, "values": {"gap_slope_with_pressure_meV_per_GPa": 68.4, "gap_slope_with_log_volume_eV": -2.32, "least_direct_gap_slope_with_log_volume_eV": -2.48, "hydrostatic_bulk_modulus_GPa": 34.0}, "ground_state": {"method": "r²SCAN", "program": "dft", "energy_above_hull_meV_per_atom": 15, "band_gap_eV": 5.65, "magnetic_order": "none"}, "notes_on_the_results": {"notes": ["With 2% less and more volume (steps of 0.02 in ln V), and the shape and atoms relaxed, the pressure changes by +0.68 and −0.68 GPa, which is a bulk modulus of 34.0 GPa. Each 1% of volume changes a by 0.24%, b by 0.30% and c by 0.46%, and the angles too.", "The r²SCAN gap changes by +44 meV when squeezed and by −49 meV when stretched, so dE/d ln V is −2.32 eV and dE/dP is 68.4 meV per GPa.", "The least direct gap changes by +50 meV when squeezed and by −49 meV when stretched, so its dE/d ln V is −2.48 eV and its dE/dP is 72.9 meV per GPa.", "The remaining notes are on the crystal's structure and ground state.", "The crystal lies 15 meV per atom above another structure of this formula, a measured one (COD 1007095) in space group C2/c."]}, "run_times": {"this_property": ["r²SCAN relaxation in a fixed cell, 9 runs (36 atoms, 98 k-points): from 68 s (5 steps) to 2.1 min (8 steps) on 16 vCPUs (AMD EPYC), summing to 14 min.", "r²SCAN single point with band energies, 3 runs (36 atoms, 18 k-points): from 27 s (bands at 41 k-points) to 29 s (bands at 40 k-points) on 16 vCPUs (AMD EPYC), summing to 84 s.", "Together these used 4.1 vCPU-hours."]}}